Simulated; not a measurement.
{"formula": "Ti4Ni2Al5", "space_group": "P2/m", "property": "plasma frequency and Fermi velocity", "method": {"name": "r²SCAN", "program": "The DFT code and BoltzTraP2 26.3.1", "known_error": "In our tests on 28 metals, its plasma frequencies missed the measured ones by 13% in the median and were mostly too high, most of all in the magnets Fe and FeSn, at 1.7 and 2.6 times the measured."}, "notes": ["BoltzTraP2 interpolated the bands from 336 irreducible k-points. The sums over the Fermi surface are at 300 K, without spin–orbit coupling. The plasma frequency is Drude's, unscreened. All electrons are taken to have one mean free path λ, which isn't calculated. Correlations that make electrons heavier are left out."], "structure": {"cell": {"a": 6.783, "b": 2.979, "c": 8.366, "beta": 94.41}, "sites": [["Ti", "2m", 0.2772, 0, 0.564], ["Ti", "2m", 0.3145, 0, 0.1412], ["Ni", "2n", 0.424, 0.5, 0.3642], ["Al", "1b", 0, 0.5, 0], ["Al", "2n", 0.0436, 0.5, 0.3283], ["Al", "2n", 0.3381, 0.5, 0.8558]], "relaxed_in": "r²SCAN", "starting_structure": "a calculated one from the Alexandria database"}, "values": {"plasma_frequency_eV": 2.73, "rms_fermi_velocity_1e5_m_per_s": 2.93, "resistivity_times_mean_free_path_1e-16_ohm_m2": 21.2, "lowest_plasma_frequency_eV": 2.09, "highest_plasma_frequency_eV": 3.49, "resistivity_times_mean_free_path_along_best_axis_1e-16_ohm_m2": 14.4, "resistivity_times_mean_free_path_along_worst_axis_1e-16_ohm_m2": 31.8}, "ground_state": {"method": "r²SCAN", "program": "dft", "energy_above_hull_meV_per_atom": 104, "magnetic_order": "none"}, "notes_on_the_results": {"notes": ["The plasma frequency is 3.49 eV along b, 2.40 at 4° from a and 2.09 at 4° from the normal to the ab plane, with a root mean square of 2.73. On their own k-mesh, these sums have 0.51 states per eV and atom at the Fermi level.", "The resistivity times λ is 14.4 × 10⁻¹⁶ Ω m² along b, 24.5 at 13° from a and 31.8 at 13° from the normal to the ab plane, with a harmonic mean of 21.2."]}, "run_times": {"this_property": ["r²SCAN single point with band energies, 3 runs (11 atoms, 270 k-points): from 9 s (bands at 126 k-points) to 15 s (bands at 320 k-points) on 16 vCPUs (AMD EPYC), summing to 39 s.", "BoltzTraP2, band interpolation and Boltzmann transport, 2 runs (11 atoms): 3 s (9 bands, 336 irreducible k-points) and 4 s (8 bands, 126 irreducible k-points) on 4 vCPUs (AMD EPYC).", "Together these used 11 vCPU-minutes."]}}